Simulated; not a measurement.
{"formula": "CaO2", "space_group": "Pna2_1", "property": "second-order optical susceptibility", "method": {"name": "r²SCAN perturbation theory to third order, for the electrons at low frequency with the ions held", "program": "The DFT code, with our own scripts for the figures over directions", "known_error": "In our tests on 17 crystals with gaps over 1.5 eV in r²SCAN, a main entry was typically 15% from the one measured with infrared light and at worst 3 times it, in NaNO₂, and small entries were far rougher."}, "notes": ["The response has local fields but no excitons, and keeps r²SCAN's own gap, which is about 4.3 eV on its k-mesh, though a mesh can miss the band edges.", "d is half of χ⁽²⁾, in Voigt's notation with x, y and z along a, b and c. Symmetry, and Kleinman's at low frequency, gives the entries that aren't listed, and all change sign in the inverted crystal.", "A powder's d is Kurtz and Perry's root mean square over orientations, which ignores phase matching. The largest d is a size, without its sign.", "Miller's ratio is the powder's d over the cube of the mean linear susceptibility.", "The remaining notes are on the crystal's structure and ground state.", "The gap in r²SCAN is typically 20 to 30% too narrow, by our tests."], "values": {"powder_d_pm_per_V": 3.18, "largest_d_with_pump_and_harmonic_polarised_alike_pm_per_V": 5.93, "light_polarised_for_that_d": "along c", "d_pm_per_V": {"d33": 5.93, "d31": 1.46, "d32": 1.24}, "refractive_indices_for_light_polarised": {"along a": 1.775, "along b": 1.762, "along c": 1.836}, "miller_ratio_pm_per_V": 0.295}, "measured": ["Measured on CaO2 (tetragonal, I4/mmm): refractive index 1.895 (at 589 nm)."], "structure": {"cell": {"a": 7.035, "b": 3.581, "c": 5.908}, "sites": [["Ca", "4a", 0.1264, 0.1534, 0], ["O", "4a", 0.081, 0.3492, 0.3933], ["O", "4a", 0.1653, 0.1592, 0.5946]], "relaxed_in": "r²SCAN", "starting_structure": "a calculated one from the Open Quantum Materials Database"}, "ground_state": {"method": "r²SCAN", "program": "dft", "energy_above_hull_meV_per_atom": 0, "magnetic_order": "none"}, "run_times": {"this_property": ["r²SCAN DFPT Raman tensors and χ⁽²⁾ with their ground state (12 atoms, 45 k-points, further k-points of its own for the field's response): 30 s on 16 vCPUs (AMD EPYC)."]}}